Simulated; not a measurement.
{"formula": "PrBi2O4Cl", "space_group": "P4/mmm", "property": "elastic stiffness", "method": {"name": "r²SCAN, from the stresses under strains of about 1% with the atoms relaxed, at 0 K", "program": "our DFT code", "known_error": "In our tests of r²SCAN on semiconductors and insulators without moments, the bulk modulus was typically 6% from the measured one (167 crystals), and the shear modulus 4%, mostly too high (57)."}, "notes": ["The constants are the independent ones, in Voigt's notation, with x along a and y in the plane of a and b.", "The first three moduli are a polycrystal's, as Hill's means of Reuss's and Voigt's bounds, and they give the sound speeds and the Debye temperature. The hydrostatic bulk modulus is a single crystal's, in the limit of zero pressure. The minimum conductivity is Cahill's estimate of what vibrations alone would carry in the same solid fully disordered, at high temperature, and isn't the crystal's.", "An elastically stable crystal can still have unstable vibrations.", "With 4f held in the core, any softening from those electrons' order or their response to a strain is left out. In our tests on 19 such crystals of trivalent lanthanides, eight of them elements, the bulk modulus was typically 4% from the measured one.", "The values leave out spin–orbit coupling.", "The remaining notes are on the crystal's structure and ground state.", "Pr is calculated as trivalent, with its 4f electrons held in the core, so their moment and levels are left out. Its PAW file is pslibrary's, regenerated with an added f projector that was set by agreement with VASP.", "Pr's filled 4f level can really lie above the anions' bands, and narrow the gap greatly.", "The gap in r²SCAN is typically 20 to 30% too narrow, by our tests.", "With spin–orbit coupling a gap in r²SCAN is usually too narrow, so it needn't be nearer the real one than the gap without.", "The ground state's values with spin–orbit coupling are our DFT code's without it, plus the changes that VASP finds in r²SCAN, since our DFT code can't add it with our PAW files that hold 4f electrons in the core."], "caution": "Some of these results are doubtful; see the notes after them.", "values": {"bulk_modulus_GPa": 71.8, "shear_modulus_GPa": 33.1, "young_modulus_GPa": 86.1, "poisson_ratio": 0.3, "elastically_stable": true, "elastic_constants_GPa": {"C11": 167, "C12": 81.7, "C13": 30.3, "C33": 86.2, "C44": 15.3, "C66": 77.3}, "density_g_per_cm3": 7.72, "hydrostatic_bulk_modulus_GPa": 65.4, "bulk_modulus_bounds_GPa": [65.4, 78.3], "shear_modulus_bounds_GPa": [26.1, 40.1], "universal_anisotropy_index": 2.9, "bulk_over_shear_modulus": 2.17, "young_moduli_along_x_y_z_GPa": [124, 124, 78.8], "linear_compressibilities_along_x_y_z_per_TPa": [2.85, 2.85, 9.6], "longitudinal_sound_speed_km_per_s": 3.87, "transverse_sound_speed_km_per_s": 2.07, "mean_sound_speed_km_per_s": 2.31, "debye_temperature_K": 264, "minimum_lattice_thermal_conductivity_W_per_m_K": 0.66}, "structure": {"cell": {"a": 3.94, "c": 9.119}, "sites": [["Pr", "1a", 0, 0, 0], ["Bi", "2h", 0.5, 0.5, 0.282], ["O", "4i", 0, 0.5, 0.1642], ["Cl", "1b", 0, 0, 0.5]], "relaxed_in": "r²SCAN", "starting_structure": "a measured one from the Crystallography Open Database"}, "ground_state": {"method": "r²SCAN", "program": "our DFT code", "energy_above_hull_meV_per_atom": 0, "magnetic_order_without_4f_moments": "none"}, "notes_on_the_results": {"notes": ["The crystal is so anisotropic that its polycrystal's shear modulus, and what follows from that, is only a rough guide.", "The remaining notes are on the crystal's structure and ground state.", "The ground state's band edges weren't searched for again with spin–orbit coupling, so its gap with that may be too wide."]}, "run_times": {"this_property": ["Our DFT code, r²SCAN relaxation in a fixed cell for the elastic constants, 2 runs (8 atoms, 128 k-points, 5 steps): 13 to 14 s each on 16 vCPUs (AMD EPYC).", "Our DFT code, r²SCAN relaxation in a fixed cell for the elastic constants, 3 runs (8 atoms, 128 k-points): from 9 s (1 step) to 21 s (4 steps) on 4 vCPUs (AMD EPYC), summing to 49 s.", "Together these used 10 vCPU-minutes."]}}